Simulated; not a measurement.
{"title": "A matched pair for the selective deposition of Ru: Ru(dmpd)₂, with SiMe₂(NMe₂)₂ as the inhibitor, on Cu(111) and on SiOCH", "precursor": "Ru(dmpd)₂ [bis(2,4-dimethylpentadienyl)ruthenium]", "inhibitor": "SiMe₂(NMe₂)₂ [bis(dimethylamino)dimethylsilane]", "co-reactant": "H₂ [hydrogen]", "series": ["Selective deposition: each precursor, after SiMe₂(NMe₂)₂ [bis(dimethylamino)dimethylsilane], on two surfaces. The first is bare Cu(111), and the second is methylated amorphous SiO₂ (a model of SiOCH), with 2.8 Si–CH₃ and 1.4 OH per nm²", "Selective deposition: Ru(dmpd)₂ [bis(2,4-dimethylpentadienyl)ruthenium], after each inhibitor, on two surfaces. The first is bare Cu(111), and the second is methylated amorphous SiO₂ (a model of SiOCH), with 2.8 Si–CH₃ and 1.4 OH per nm²"], "method": "Plane-wave PAW DFT, on periodic slabs. Learned potentials quenched any glass and proposed the poses and paths, and r²SCAN+rVV10 refined the lowest, so it gives the structures, bond lengths and charges. The other functionals' energies are single points on those structures, with hybrids only where the slab has a gap. A lower pose or path may exist, and only a few sorts of first reaction were searched. On a layer those were up to three sorts at what is left of the surface, and one attack on the inhibitor.", "known_errors": "Such calculations failed our test of whether they predict a measured selectivity. A kinetic rule, which we fixed beforehand, turned their energies into a call of growth on one surface, on the other, or with no selectivity. It was right for 22 of 50 published cases (44%), where always saying “no selectivity” is right for 25. Of the 25 selective cases it got 6 and had 3 backwards, and it called 9 of the other 25 selective. Where all the functionals agreed it was right for 19 of 38. On 24 further cases it got 11, as does that same guess. This tests the slabs, the energies and that rule together, and says nothing of any one energy's accuracy. The simpler comparisons of rates that are given here weren't tested themselves, and neither they nor the methods' agreement should be read as a forecast of whether or where a film grows. Each surface is one small, ideal patch, which is taken to stay as it is. A rate is that of the most reactive site that was found, however scarce, so a face with few such sites can seem as reactive as one with many. Steps, grain boundaries, dirt, later reactions, the precursor's decomposition in the gas and the growth of nuclei are left out, so a ratio of first steps' rates isn't a film's selectivity. This method's transition states missed our check against measurements: r²SCAN+rVV10 put 18 of 19, mostly of small molecules on silicon and metals, lower against the gas than experiments do, and was off by 0.38 eV on average (76% of their mean size, or 3.7 decades in a rate at 250 °C), and rev-vdW-DF2 by 0.30 eV (59%). A second check judged r²SCAN+rVV10's mean errors by pass marks that we fixed beforehand. Its measurements are mostly of small molecules, and its desorptions mostly of weakly bound ones, near 200 K. The 55 free-energy barriers to desorption from metals were 22% off, mostly too high, which passes, but is no better than guessing one value for all (rev-vdW-DF2 was 30% off, mostly too low, and misses). Without Au and Ag r²SCAN+rVV10's error is 32%, which would miss. The 31 on bare oxides and graphite were 18% off, which passes (rev-vdW-DF2 was 29% off, and misses). The 20 prefactors of desorption were 1.5 decades off, mostly too high, which only just passes, but is no better than guessing one value for all. The 16 free-energy barriers to a first reaction on metals were 26% off, mostly too low, which misses (rev-vdW-DF2 was 26% off, mostly too low, and misses). The 14 free-energy barriers to a layer's decomposition on metals were 51% off, mostly too high, which misses, and is no better than guessing one value for all (rev-vdW-DF2 was 50% off, and misses). The worst was four times too high, in a perfect layer that left its fragments no free site, and 3 more layers gave no value. The 10 chances that a precursor reacts at a collision were 4.2 decades off, too high in 8, which misses, and is no better than guessing one value for all (rev-vdW-DF2 was 4.0 decades off, too high in 8, and misses). About half of those references are our estimates from the dose that saturates a face, whereas the calculation is for its best site. The 12 chances that H₂ or CH₄ reacts at a collision with a metal were 1.6 decades off, too high in 12, which passes (rev-vdW-DF2 was 1.0 decades off, too high in 10, and passes). The 43 full layers' densities were 27% off, which misses. On metals the outcome was right for 42 of 43 molecules that react on heating, and 18 of 27 that leave whole, which misses. Another 5 of its slowest cases hadn't ended. No rate was checked for a precursor of Mo, Ru or Hf, on a native oxide, or for any precursor on a layer. The SiOCH slab may not be in its lowest form. ", "definitions": "Energies are electronic ones, in eV, with no zero-point term. A binding energy, a top and a reaction energy count from the surface and the molecule apart, and are negative where they lie lower. A reaction's top is its highest saddle, or what stands in for one, and its products may lie higher still. Its barrier is that top above the whole molecule's bound state, as it's given. No barrier was searched between that state and the gas or a path's start, so the desorption barrier is taken as the binding's size. A reaction's values are those of the site where its path was followed, and its product may lie lower at another. A table of the fastest reaction's rates takes each method's own fastest at each temperature. But on a layer each reaction's way in from the gas was followed too, and gives the top where it's the harder step. A layer's loss counts from the intact layer, with any co-reactant apart. It's that of one of the better-held molecules, so a weaker one may go sooner, and the last ones later. A method that has no value for it is given r²SCAN+rVV10's in the fates. Those and the uptakes are a freshly dosed layer's, before any co-reactant. A star marks what is bound to the surface, and ·H a molecule or ligand that has taken up a hydrogen.", "rates": {"about": "Rates are by transition-state theory, from each named method's energies on r²SCAN+rVV10's structures, with a value for each temperature. The spread is the range of the methods' logarithms. rev-vdW-DF2 and optB88-vdW are close kin, so their agreement shows little. Gases are ideal, with their translation, rigid rotation, symmetry number and spin. Calculated vibrations are r²SCAN+rVV10's harmonic ones, of the whole molecule and of the surface's light atoms that it engages. A small imaginary one counts as real, and any under 50 cm⁻¹ is raised to that. Estimated vibrations come from a rule of ours, which turns a gas's rigid motions into soft vibrations and is fitted to calculated ones, so their prefactors are only typical ones. On 919 calculated states, most of them outside that fit, it misses the free energy's thermal part by 12% on average (about 13-fold in a rate at 280 °C), and by far more with bulky ligands, so it's shifted to match a like calculated state where there is one. For a bulky precursor that is bonded or reacting on an insulator's layer, that shift instead comes from fits of ours to how tightly its structure is held, made on about 4,000 calculated states. With each face left out in turn, they miss those states' thermal part by 5% on average (about threefold in a rate at 250 °C). They're less sure in the most crowded states, and at a top that is no saddle. Every site is taken to cover 0.2 nm², to match the calculated one, to ignore its neighbours and to trap each molecule that strikes it while it's empty. Desorption follows from that by detailed balance. “At once” marks a constant over kT/h, about 10¹³ s⁻¹, where this theory fails and no spread is given. A reaction's rate is how fast an unreacted site is converted for good, if that were its only reaction. A product can fall back until its by-product leaves, or until a further step uses it up, which is assumed to take a second. Only the time that a site spends unreacted is counted, so a rate can exceed that step's. A layer's group that leaves as a molecule counts as lost only once it's in the gas. An H atom that splits off an arriving molecule on a metal is assumed not to return. The rate includes the wait for a molecule, so it can't exceed the collisions, and methods that all reach that limit may still differ on the barrier. Tunnelling, other conformers and a weakly bound molecule's free gliding are left out, so the spread isn't the whole error. These are single steps on an ideal face, and not rates of growth.", "celsius": [150, 250, 350], "pressures_Pa": {"precursor": 10, "inhibitor": 100, "co-reactant": 100}}, "surfaces": {"Cu(111)": {"is": "bare Cu(111)", "work_function_eV": {"r²SCAN+rVV10": 4.94}}, "SiOCH": {"is": "methylated amorphous SiO₂ (a model of SiOCH), with 2.8 Si–CH₃ and 1.4 OH per nm²", "note": "This is one patch of 1.5 nm² of one glass, whose sites differ from each other and from other patches'. It has strained small rings, and hollows about 5 Å deep. Its methyls are all on top, where a real low-k film also has them inside, and often pores.", "slab's_band_edges_from_the_vacuum_eV": {"r²SCAN+rVV10": {"highest_filled": -7.73, "lowest_empty": -1.43}, "HSE06-D3(BJ)": {"highest_filled": -8.57, "lowest_empty": -1.24}}}}, "precursor_on_the_clean_surfaces": {"Cu(111)": {"whole_molecule": {"shortest_distances_Å": {"its H to the face's Cu": 2.11}, "bader_charge_of_the_bound_molecule_e": 0.05, "binding_energy_eV": {"r²SCAN+rVV10": -1.17, "rev-vdW-DF2": -0.84, "optB88-vdW": -1.01, "spread": "0.33 eV (28%)"}, "vibrations": "calculated", "desorption": {"log10_prefactor_per_second_at_250_C": 17.1, "log10_rate_constant_per_second": {"r²SCAN+rVV10": [4.0, 6.5, 8.2], "rev-vdW-DF2": [7.8, 9.6, 10.8], "optB88-vdW": [5.8, 8.0, 9.5], "spread": [3.8, 3.1, 2.6]}}}, "fastest_reaction_by_r²SCAN+rVV10_at_250_C": {"equation": "Ru(dmpd)₂ → C₁₄H₂₁Ru* + H*, by C–H scission", "doubts": ["Some of these results are doubtful; see the notes after them."], "sort": "scission of one of its C–H bonds", "lengths_at_its_top_Å": {"C–H, parting": 1.71}, "bader_charge_of_the_gas's_atoms_at_its_end_e": -0.59, "reaction_energy_eV": {"r²SCAN+rVV10": -0.69, "rev-vdW-DF2": -0.13, "optB88-vdW": -0.17, "spread": "0.56 eV (81%)"}, "vibrations": "calculated", "log10_prefactor_per_second_at_250_C": 12.6, "notes_on_the_results": {"doubts": ["By r²SCAN+rVV10 at 250 °C its H could return within a second, so its rate holds only if that H is carried off."]}}, "other_reactions": [{"equation": "Ru(dmpd)₂ → Ru(dmpd)* + dmpd*", "doubts": ["Some of these results are doubtful; see the notes after them."], "r²SCAN+rVV10": {"reaction_energy_eV": -1.3}, "notes_on_the_results": {"doubts": ["Its top is a constrained structure, and no saddle.", "On its path the molecule comes near its periodic image, so the values include that contact."]}}]}}, "inhibitor_on_the_clean_surfaces": {"Cu(111)": {"cell": "0.88 nm², 64 atoms before the gas, 4×4 k-points and 510 eV", "whole_molecule": {"shortest_distances_Å": {"its N to the face's Cu": 2.35}, "its_most_stretched_bond": "Si–N, by 3%", "bader_charge_of_the_bound_molecule_e": 0.01, "binding_energy_eV": {"r²SCAN+rVV10": -1.16, "rev-vdW-DF2": -0.77, "optB88-vdW": -0.94, "spread": "0.39 eV (34%)"}, "vibrations": "calculated", "desorption": {"log10_prefactor_per_second_at_250_C": 19.7, "log10_rate_constant_per_second": {"r²SCAN+rVV10": [6.9, 9.4, 11.0], "rev-vdW-DF2": [11.5, "at once", "at once"], "optB88-vdW": [9.5, 11.5, 12.8], "spread": [4.6, null, null]}}}, "fastest_reaction_by_r²SCAN+rVV10_at_250_C": {"equation": "SiMe₂(NMe₂)₂ → C₆H₁₇N₂Si* + H*, by C–H scission", "doubts": ["Some of these results are doubtful; see the notes after them."], "sort": "scission of one of its C–H bonds", "lengths_at_its_top_Å": {"C–H, parting": 1.96}, "bader_charge_of_the_gas's_atoms_at_its_end_e": -0.38, "reaction_energy_eV": {"r²SCAN+rVV10": -0.47, "rev-vdW-DF2": -0.07, "optB88-vdW": -0.18, "spread": "0.40 eV (85%)"}, "vibrations": "calculated", "log10_prefactor_per_second_at_250_C": 14.9, "notes_on_the_results": {"doubts": ["By r²SCAN+rVV10 at 250 °C its H could return within a second, so its rate holds only if that H is carried off.", "Its reaction energy is that of a lower form of the product, to which no way was calculated."]}}, "other_reactions": [{"equation": "SiMe₂(NMe₂)₂ → SiMe₂(NMe₂)* + NMe₂*", "doubts": ["Some of these results are doubtful; see the notes after them."], "r²SCAN+rVV10": {"reaction_energy_eV": -0.65}, "notes_on_the_results": {"doubts": ["At 250 °C its product mostly falls back.", "Another proposed path, which might be lower, came to nothing in DFT.", "On its path the molecule comes near its periodic image, so the values include that contact.", "Its reaction energy is that of a lower form of the product, to which no way was calculated."]}}]}, "SiOCH": {"cell": "1.45 nm², 109 atoms before the gas, 1×1 k-points and 540 eV", "whole_molecule": {"shortest_distances_Å": {"its N to the face's H": 1.6}, "bader_charge_of_the_bound_molecule_e": 0.1, "binding_energy_eV": {"r²SCAN+rVV10": -0.92, "rev-vdW-DF2": -0.86, "optB88-vdW": -1.1, "HSE06-D3(BJ)": -0.95, "ωB97M-V": -0.9, "spread": "0.24 eV (26%)"}, "vibrations": "calculated", "desorption": {"log10_prefactor_per_second_at_250_C": 18.3, "log10_rate_constant_per_second": {"r²SCAN+rVV10": [8.5, 10.4, 11.6], "rev-vdW-DF2": [9.1, 10.8, 12.0], "optB88-vdW": [6.3, 8.6, 10.1], "HSE06-D3(BJ)": [8.0, 10.0, 11.3], "ωB97M-V": [8.6, 10.5, 11.7], "spread": [2.8, 2.2, 1.9]}}}, "fastest_reaction_by_r²SCAN+rVV10_at_250_C": {"equation": "O–H* + SiMe₂(NMe₂)₂ → O–SiMe₂(NMe₂)* + HNMe₂", "sort": "exchange of its NMe₂ with the face's O–H", "lengths_at_its_top_Å": {"O–H, parting": 1.72, "H–N, forming": 1.04, "Si–O, forming": 2.26}, "reaction_energy_with_the_by_product_in_the_gas_eV": {"r²SCAN+rVV10": -1.1, "rev-vdW-DF2": -1.01, "optB88-vdW": -1.2, "HSE06-D3(BJ)": -1.18, "ωB97M-V": -1.14, "spread": "0.19 eV (17%)"}, "desorption_barrier_of_the_by_product_eV": {"r²SCAN+rVV10": 0.42, "rev-vdW-DF2": 0.39, "optB88-vdW": 0.57, "HSE06-D3(BJ)": 0.47, "ωB97M-V": 0.46, "spread": "0.18 eV (43%)"}, "vibrations": "calculated", "log10_prefactor_per_second_at_250_C": 11.1}}}, "inhibitor_layers": {"Cu(111)": {"form": "a layer of SiC₆H₁₇N₂ from SiMe₂(NMe₂)₂, held by C–Cu bonds (SiMe₂(NMe₂)₂ → SiC₆H₁₇N₂* + ½ H₂)", "molecules_in_the_cell": 3, "molecules_per_nm2": 2.0, "height_Å": 6.1, "bonds_to_the_face": {"C–Cu": {"for_each_molecule": 1.7, "mean_Å": 2.16}, "N–Cu": {"for_each_molecule": 0.7, "mean_Å": 2.19}}, "share_of_the_face_hidden_from_above": 0.95, "widest_opening_from_above_Å": 1.1, "widest_opening_with_one_missing_Å": 5.5, "energy_of_adding_the_first_eV": {"r²SCAN+rVV10": -0.42, "rev-vdW-DF2": 0.03, "optB88-vdW": -0.05, "spread": "0.45 eV (107%)"}, "notes_on_the_results": {"doubts": ["By r²SCAN+rVV10 this form wouldn't be taken up in 100 s at 100 Pa and then stay for a second, between 100 and 300 °C, so the layer may not form.", "At 200 °C, with the inhibitor at 100 Pa and what it gives off at 0.1 Pa, this layer's free energy is about 1.4 eV a cell above that of the clean face, by r²SCAN+rVV10 and a lone molecule's thermal terms. So it would fill only with more of the inhibitor, or less of that gas."]}}, "SiOCH": {"form": "a layer of SiC₄H₁₂N from SiMe₂(NMe₂)₂, held by Si–O bonds, in place of some of the face's H (SiMe₂(NMe₂)₂ + H* → SiC₄H₁₂N* + C₂H₇N)", "doubts": ["Some of these results are doubtful; see the notes after them."], "molecules_in_the_cell": 1, "molecules_per_nm2": 0.7, "height_Å": 3.2, "bonds_to_the_face": {"Si–O": {"for_each_molecule": 1.0, "mean_Å": 1.64}}, "share_of_the_face_hidden_from_above": 0.26, "widest_opening_from_above_Å": 9.1, "face's_protons_left_in_the_cell": {"O–H": 1}, "energy_of_adding_the_first_eV": {"r²SCAN+rVV10": -1.12, "rev-vdW-DF2": -1.04, "optB88-vdW": -1.25, "HSE06-D3(BJ)": -1.21, "ωB97M-V": -1.17, "spread": "0.21 eV (19%)"}, "loss_by_H₂": {"equation": "C₄H₁₂NSi* + H₂ → C₄H₁₃NSi + H*", "reaction_energy_with_the_by_product_in_the_gas_eV": {"r²SCAN+rVV10": 1.63, "rev-vdW-DF2": 1.53, "optB88-vdW": 1.8, "HSE06-D3(BJ)": 1.63, "ωB97M-V": 1.66, "spread": "0.27 eV (17%)"}, "vibrations": "calculated", "log10_rate_per_molecule_per_second": {"r²SCAN+rVV10": [-27.3, -21.5, -17.5], "rev-vdW-DF2": [-25.9, -20.4, -16.6], "optB88-vdW": [-27.0, -21.2, -17.3], "HSE06-D3(BJ)": [-27.5, -21.6, -17.6], "ωB97M-V": [-28.9, -22.8, -18.6], "spread": [3.0, 2.4, 2.0]}}, "notes_on_the_results": {"doubts": ["The layer that we call full hides 26% of the face, not counting the face's own groups, and has an opening 9.1 Å wide. One more molecule can be added, and only our criterion on its energy stops the layer there."]}}}, "precursor_on_a_full_layer": {"Cu(111)": "It wasn't calculated, since this layer isn't shown to stay at any of these temperatures, by any of the methods.", "SiOCH": {"cell": "1.45 nm², with 126 atoms in the slab and its layer, 1×1 k-points and a cutoff of 540 eV", "whole_molecule": {"shortest_distances_Å": {"its H to the face's H": 2.21}, "height_of_its_Ru_above_the_undisturbed_layer's_highest_heavy_atom_Å": 1.3, "bader_charge_of_the_bound_molecule_e": 0.0, "binding_energy_eV": {"r²SCAN+rVV10": -0.73, "rev-vdW-DF2": -0.65, "optB88-vdW": -0.99, "HSE06-D3(BJ)": -0.81, "ωB97M-V": -0.83, "spread": "0.34 eV (47%)"}, "vibrations": "estimated", "desorption": {"log10_prefactor_per_second_at_250_C": 18.9, "log10_rate_constant_per_second": {"r²SCAN+rVV10": [11.6, 13.0, "at once"], "rev-vdW-DF2": [12.5, "at once", "at once"], "optB88-vdW": [8.5, 10.5, 11.9], "HSE06-D3(BJ)": [10.6, 12.2, "at once"], "ωB97M-V": [10.3, 12.0, 13.1], "spread": [4.0, null, null]}}}}}, "precursor_on_a_layer_with_one_molecule_missing": {"Cu(111)": "It wasn't calculated, since this layer isn't shown to stay at any of these temperatures, by any of the methods.", "SiOCH": "The cell holds one molecule, so this is the clean surface."}, "comparison": {"about": "These are calculated steps on ideal slabs, and no forecast of whether or where a film grows, even where the methods agree. A rule that we built on such steps called 22 of 50 published cases of selective deposition rightly (44%), where always saying “no selectivity” gets 25. What follows comes from the same states as the rates above. The precursor's uptake is how often an empty site gains it for at least a second. Where the bound molecule stays that long, every collision is assumed to count, less any that a calculated saddle before that state turns back. Otherwise it's the collisions times the chance of its likeliest reaction that leaves its central atom there. It has a range where a product can fall back or carry that atom off, or where the whole molecule, if it ignored its neighbours, would fill most sites but leaves within a second, as the further step that uses that state up takes a second or no time. Where r²SCAN+rVV10 has a by-product leave within that second, its calculated exit is the further step, and gives no range. By our own criterion the inhibitor stays where a lone molecule takes the layer's form within 100 s at 100 Pa, and then can't return to the gas within a second. A form that loses an H to a metal, or an acidic one to a bare metallic nitride's N or a metal's adsorbed O (whose hop to the metal is assumed), stays instead unless it's over 0.2 eV uphill in free energy, with that H adsorbed or gone as H₂ at 0.1 Pa, and always where we lack the H's energy. The layer is then taken to be complete, unless heat removes one of its molecules, or takes one over the top of a scission on a metal (other than a β hydrogen's), within a second, which may only thin it, and the precursor then has no rate. Nor has it where a form that wouldn't last crosses such a top, or loses one of two fragments other than H, sooner than it returns to the gas. Otherwise, where no form stays the surface is taken to be clean, though a few molecules may still break there, and where only another form does, whose layer wasn't calculated, the precursor has no rate. A layer is full by our own cut-off on what a further molecule gains, and a missing molecule's site is as it was before the inhibitor came. Further bonds, cross-links and reactions of a molecule's leftover ligands are left out, and only a few sorts of loss were searched. A form that has given off a by-product is assumed not to return, though on a hydroxylated oxide it might, by taking a neighbouring OH's proton.", "the_inhibitor's_fate": {"Cu(111)": {"r²SCAN+rVV10": ["has no known fate (its layer's energies and a lone molecule's disagree)", "doesn't stay", "doesn't stay"], "rev-vdW-DF2": ["doesn't stay", "doesn't stay", "doesn't stay"], "optB88-vdW": ["doesn't stay", "doesn't stay", "doesn't stay"]}, "SiOCH": {"note": "These leave out its decomposition, which has no calculated rate.", "r²SCAN+rVV10": ["stays", "stays", "stays"], "rev-vdW-DF2": ["stays", "stays", "stays"], "optB88-vdW": ["stays", "stays", "stays"], "HSE06-D3(BJ)": ["stays", "stays", "stays"], "ωB97M-V": ["stays", "stays", "stays"]}}, "log10_of_the_precursor's_uptake_on_Cu(111)_over_that_on_SiOCH": {"without the inhibitor": {"r²SCAN+rVV10": ["7.2 to 10.8", 5.7, 4.8], "rev-vdW-DF2": [3.0, 2.4, 2.0], "optB88-vdW": [-0.2, -0.3, -0.2], "spread": [11.0, 6.0, 5.0]}}, "at_250_C": {"the inhibitor": "By r²SCAN+rVV10, on Cu(111) the inhibitor doesn't stay, and on SiOCH it stays. On SiOCH one more molecule would still lower the free energy, by about 0.5 eV, so a real layer may be denser, and may block better. On SiOCH the layer that we call full hides only 26% of the face, not counting any groups of the face's own. On SiOCH each of its molecules keeps a reactive group on its Si, whose further reactions are left out. On SiOCH no rate is given for the layer's loss by heat.", "without the inhibitor": "By r²SCAN+rVV10, on Cu(111) the precursor is taken up by reacting (Ru(dmpd)₂ → C₁₄H₂₁Ru* + H*, by C–H scission), at about 10^0 s⁻¹. On Cu(111) that holds only if the H that it loses doesn't return, which is unlikely unless it reacts further, as the step is uphill in free energy even with that H gone as H₂. On SiOCH the precursor is taken up by reacting (O–H* + Ru(dmpd)₂ → O–Ru(dmpd)* + Hdmpd), at about 10^-5 s⁻¹. On SiOCH that reaction may have an easier way than the one that is given, so the rate may be too low. Its calculated uptake is at least tenfold faster on Cu(111) by r²SCAN+rVV10 and rev-vdW-DF2, but within tenfold on the two by optB88-vdW."}}}